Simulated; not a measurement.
{"formula": "C8H6CaO5", "space_group": "P2_1/c", "property": "band gap", "method": {"name": "HSE06, without phonons or spin–orbit coupling, but for the values that name the coupling", "program": "dft", "known_error": "In our tests on crystals other than halides to which it gave 4 to 6 eV, HSE06 missed 14 measured band gaps by 0.4 eV on average, nearly always too narrow, and 28 edges of absorption by as much, either way."}, "notes": ["HSE06's band edges were sought on its k-mesh, at points where the ground state's bands lie at or near their edges, and where its own levels pointed to a narrower gap. So a place that symmetry doesn't fix is usually taken from those bands, and is only rough.", "Coordinates of k are in the reciprocal axes of the conventional cell."], "values": {"band_gap_eV": 4.83, "gap_type": "indirect", "valence_top_at": "near k = (0.33, 0, 0.33)", "conduction_bottom_at": "near k = (0, 0.33, 0)", "least_direct_gap_eV": 4.87, "least_direct_gap_at": "near k = (0.09, 0.32, 0.15)", "band_gap_with_spin_orbit_eV": 4.83}, "structure": {"cell": {"a": 11.066, "b": 6.631, "c": 11.756, "beta": 98.19}, "sites": [["Ca", "4e", 0.0589, 0.1179, 0.1945], ["H", "4e", 0.1607, 0.5498, 0.9126], ["H", "4e", 0.1686, 0.1854, 0.4353], ["H", "4e", 0.353, 0.0977, 0.7609], ["H", "4e", 0.4197, 0.5878, 0.4692], ["H", "4e", 0.4073, 0.2012, 0.4408], ["H", "4e", 0.4391, 0.5505, 0.7929], ["C", "4e", 0.1513, 0.6175, 0.1881], ["C", "4e", 0.1855, 0.5955, 0.5108], ["C", "4e", 0.2733, 0.6385, 0.1511], ["C", "4e", 0.292, 0.7145, 0.57], ["C", "4e", 0.3698, 0.5165, 0.1992], ["C", "4e", 0.4068, 0.6941, 0.5364], ["C", "4e", 0.4854, 0.5427, 0.1686], ["C", "4e", 0.5034, 0.6863, 0.0862], ["O", "4e", 0.085, 0.7273, 0.6889], ["O", "4e", 0.1163, 0.0512, 0.7204], ["O", "4e", 0.1148, 0.6917, 0.4365], ["O", "4e", 0.1737, 0.0869, 0.0374], ["O", "4e", 0.1755, 0.081, 0.3782]], "relaxed_in": "r²SCAN+rVV10", "starting_structure": "a measured one from the Crystallography Open Database"}, "ground_state": {"method": "r²SCAN+rVV10", "program": "dft", "energy_above_hull_meV_per_atom": 144, "band_gap_eV": 3.94, "magnetic_order": "none"}, "notes_on_the_results": {"notes": ["Spin–orbit coupling doesn't change the gap in r²SCAN on this structure, and so is taken not to change HSE06's."]}, "run_times": {"this_property": ["HSE06 single point with band energies (80 atoms, 12 k-points, bands at 10 k-points): 53 s on 32 vCPUs (AMD EPYC).", "r²SCAN single point, 2 runs (80 atoms): 10 s (12 k-points) and 19 s (54 k-points) on 16 vCPUs (AMD EPYC).", "r²SCAN single point with band energies, 3 runs (80 atoms, 12 k-points): from 17 s (bands at 15 k-points) to 46 s (bands at 60 k-points) on 16 vCPUs (AMD EPYC), summing to 88 s.", "r²SCAN+SOC single point with band energies (80 atoms, 12 k-points, with a search for the band edges over many further k-points): 55 s on 16 vCPUs (AMD EPYC).", "Together these used 74 vCPU-minutes.", "Of these, the runs added for a study of the band edges with spin–orbit coupling (methods run: r²SCAN, r²SCAN+SOC) used 46 vCPU-minutes.", "A calculation may also rest on runs that weren't added for it."]}}